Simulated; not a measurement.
{"formula": "CeRhIn5", "space_group": "P4/mmm", "property": "a calculation that gave no result", "of": "relaxed structure and ground state", "method": {"name": "vdW-DF-cx", "program": "VASP 6.6.1", "in_general": "The crystal is relaxed with density functional theory in VASP, a plane-wave PAW code, using vdW-DF-cx, a nonlocal van der Waals functional, with spin. DFT starts from a learned potential's guess (PET-MAD or PET-OMat) where that lies near the starting structure, and from the starting structure too where the guess goes far. A few collinear magnetic orders are tried wherever a moment survives, and the relaxation keeps the starting symmetry unless such an order lowers it. All this is at 0 K, for perfectly ordered crystals, without zero-point energy, spin–orbit coupling or a Hubbard U. VASP gives the energies, forces and stresses, and our own optimiser moves the atoms and the cell, with the stress corrected for the finite cutoff."}, "notes": ["Its times may leave out other runs that it had begun."], "structure": {"relaxed_in": null, "starting_structure": "a calculated one from the Materials Project", "before_relaxation": {"space_group": "P4/mmm", "cell": {"a": 4.696, "c": 7.536}, "sites": [["Ce", "1a", 0, 0, 0], ["Rh", "1b", 0, 0, 0.5], ["In", "1c", 0.5, 0.5, 0], ["In", "4i", 0, 0.5, 0.3048]]}}, "notes_on_the_results": {"notes": ["The electrons settled in another state when the bands were calculated."]}, "run_times": {"this_calculation": ["VASP, vdW-DF-cx single point, 16 runs: from 63 s (7 atoms, 150 k-points, light settings) to 61 min (14 atoms, 128 k-points, spin-polarised, light settings) on 16 vCPUs, summing to 4.0 h.", "VASP, vdW-DF-cx single point, 2 runs (28 atoms, spin-polarised): 61 min (64 k-points, light settings) and 2.3 h (128 k-points) on 32 vCPUs.", "The learned potential PET-OMat, finite-difference Hessian to precondition DFT's relaxation, 4 runs: from 9 s to 14 s (both of those: 28 atoms) on 4 vCPUs, summing to 48 s.", "VASP, vdW-DF-cx relaxation, 2 runs (7 atoms, 128 k-points, spin-polarised, 3 steps): 11 min each on 16 vCPUs.", "VASP, vdW-DF-cx relaxation, 2 runs (28 atoms, spin-polarised): 1.8 h (32 k-points, 4 steps) and 5.9 h (128 k-points, 7 steps) on 32 vCPUs (AMD EPYC).", "VASP, vdW-DF-cx single point with band energies, 2 runs (7 atoms, 512 k-points, bands at 88 k-points, spin-polarised): 20 to 23 min each on 16 vCPUs (AMD EPYC).", "Together these used 434 vCPU-hours."]}}